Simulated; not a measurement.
{"formula": "Ag2Rh2TiS6", "space_group": "C2/m", "property": "phonon spectrum", "method": {"name": "harmonic phonons by finite displacements in r²SCAN", "program": "Our DFT code for the forces and phonopy 4.13 for the interpolation, with our own scripts for the force constants and sums", "known_error": "In our tests of r²SCAN, 11 of 136 crystals with a measured structure had an imaginary mode, and in 7 crystals whose lowest mode was at 20i to 73i cm⁻¹, VASP's lay within 9 cm⁻¹ of it."}, "notes": ["The force constants are from frozen waves at 6 distinct wavevectors, on a superlattice that is at least 11 Å across.", "The LO–TO splitting is from Born charges and ε∞ found by perturbation theory in our DFT code with r²SCAN.", "The optical frequencies at Γ are without the shift of the longitudinal modes.", "The zone's boundary is listed only where a wave doubles the cell.", "The dispersion's lines are in the reciprocal axes of the conventional cell, and run from Γ up to the wave that doubles the primitive cell. A point with * is interpolated, which is least sure for the lowest branches, and can make a real mode imaginary. At ζ = 0 the longitudinal modes have their shift for that direction.", "A negative frequency is an imaginary one.", "Wavevectors q are in the reciprocal axes of the conventional cell. After ≡ comes the shortest equivalent one.", "The remaining notes are on the crystal's structure and ground state.", "r²SCAN puts Cu's and Ag's filled d levels too high, so such a compound's gap is typically 0.6 to 1.1 eV too narrow, and can close."], "caution": "Some of these results are doubtful; see the notes after them.", "structure": {"cell": {"a": 6.033, "b": 10.196, "c": 7.535, "beta": 117.27}, "sites": [["Ag", "4g", 0, 0.3223, 0], ["Rh", "4h", 0, 0.3323, 0.5], ["Ti", "2c", 0, 0, 0.5], ["S", "4i", 0.4509, 0, 0.7073], ["S", "8j", 0.0588, 0.1723, 0.2987]], "relaxed_in": "r²SCAN", "starting_structure": "a calculated one from the Alexandria database"}, "values": {"has_imaginary_modes": true, "most_imaginary_frequency_cm-1": -174, "most_imaginary_at": "q = (1/2, 1/2, 1/2)", "highest_frequency_cm-1": 349, "optical_frequencies_at_gamma_cm-1": [-149, -140, 4, 18, 50, 63, 95, 101, 136, 145, 165, 179, 197, 235, 238, 244, 264, 268, 276, 277, 282, 298, 304, 306, 306, 308, 316, 323, 329, 336], "highest_longitudinal_frequency_at_gamma_cm-1": 349, "frequencies_at_zone_boundary_cm-1": {"q = (1/2, 1/2, 1/2)": [-174, -105, 15, 22, 35, 51, 78, 81, 94, 99, 108, 112, 131, 146, 148, 207, 246, 256, 257, 262, 262, 279, 284, 291, 298, 304, 305, 309, 315, 318, 321, 326, 331], "q = (1/2, 1/2, 0)": [-170, -95, -4, 17, 43, 56, 64, 68, 85, 96, 107, 108, 127, 145, 149, 200, 246, 250, 255, 260, 266, 281, 282, 294, 296, 306, 306, 313, 313, 317, 326, 328, 336], "q = (1, 0, 0) ≡ (0, 1, 0)": [-170, -89, -11, 20, 55, 55, 58, 82, 97, 102, 106, 109, 123, 129, 150, 213, 216, 250, 250, 264, 281, 282, 286, 293, 295, 298, 300, 302, 316, 321, 326, 334, 337], "q = (1, 0, 1/2) ≡ (0, 1, 1/2)": [-166, -105, 9, 24, 35, 36, 77, 85, 94, 106, 114, 118, 124, 130, 152, 215, 233, 238, 260, 267, 268, 281, 282, 291, 294, 294, 307, 311, 314, 321, 326, 327, 331], "q = (0, 0, 1/2)": [-154, -142, -25, 11, 16, 29, 44, 57, 92, 104, 107, 120, 141, 161, 182, 221, 233, 238, 248, 260, 267, 268, 274, 284, 301, 306, 308, 311, 311, 314, 316, 328, 335]}, "dispersion_cm-1": {"(ζ, 0, 0)": {"ζ = 0": [-149, -81, 0, 0, 0, 18, 40, 50, 63, 95, 104, 137, 145, 165, 179, 198, 235, 238, 244, 264, 267, 276, 277, 282, 304, 305, 306, 308, 316, 323, 326, 333, 336], "ζ = 1/2*": [-153, -112, 13, 17, 41, 51, 60, 61, 91, 100, 104, 123, 127, 136, 148, 199, 239, 243, 257, 264, 264, 273, 277, 295, 299, 308, 311, 314, 317, 318, 326, 327, 335], "ζ = 1": [-170, -89, -11, 20, 55, 55, 58, 82, 97, 102, 106, 109, 123, 129, 150, 213, 216, 250, 250, 264, 281, 282, 286, 293, 295, 298, 300, 302, 316, 321, 326, 334, 337]}, "(0, ζ, 0)": {"ζ = 0": [-140, -24, 0, 0, 0, 4, 18, 50, 64, 95, 101, 136, 145, 165, 179, 197, 235, 238, 244, 264, 267, 276, 277, 286, 298, 304, 306, 306, 313, 316, 329, 336, 349], "ζ = 1/2*": [-156, -72, -29, -3, 21, 49, 60, 69, 84, 93, 107, 123, 139, 140, 162, 215, 230, 243, 245, 263, 278, 282, 284, 293, 294, 299, 301, 304, 311, 321, 323, 336, 343], "ζ = 1": [-170, -89, -11, 20, 55, 55, 58, 82, 97, 102, 106, 109, 123, 129, 150, 213, 216, 250, 250, 264, 281, 282, 286, 293, 295, 298, 300, 302, 316, 321, 326, 334, 337]}, "(0, 0, ζ)": {"ζ = 0": [-149, -140, 0, 0, 0, 8, 18, 50, 63, 95, 114, 137, 145, 165, 179, 199, 235, 238, 245, 264, 267, 276, 277, 282, 298, 304, 306, 308, 308, 316, 323, 334, 336], "ζ = 1/4*": [-151, -141, -19, 9, 12, 24, 46, 54, 62, 100, 114, 130, 144, 163, 180, 210, 236, 236, 246, 264, 267, 271, 272, 285, 301, 303, 307, 309, 309, 316, 319, 331, 336], "ζ = 1/2": [-154, -142, -25, 11, 16, 29, 44, 57, 92, 104, 107, 120, 141, 161, 182, 221, 233, 238, 248, 260, 267, 268, 274, 284, 301, 306, 308, 311, 311, 314, 316, 328, 335]}}, "density_of_states": {"bin_width_cm-1": 20, "percent_of_modes": [4, 4, 6, 3, 5, 6, 6, 4, 1, 0, 3, 2, 8, 8, 10, 13, 10, 0], "percent_imaginary": 6.8}, "mean_frequency_cm-1": null, "zero_point_energy_meV_per_atom": null, "vibrational_entropy_J_per_K_mol_atoms": null, "isochoric_heat_capacity_J_per_K_mol_atoms": null}, "ground_state": {"method": "r²SCAN", "program": "our DFT code", "energy_above_hull_meV_per_atom": 64, "magnetic_order": "none"}, "notes_on_the_results": {"notes": ["There are imaginary modes at 6 of the 6 wavevectors that were calculated. The lowest calculated mode is 174i cm⁻¹ at q = (1/2, 1/2, 1/2). It has 74% of its kinetic energy on Ti and 20% on S. Ti moves furthest. So the crystal would distort at 0 K, unless zero-point motion prevents it. Heat can make such a structure stable, which harmonic phonons can't show.", "The sums over the modes don't count as values, since they need every mode to be real. With every imaginary mode, which is 6.8% of all, taken as a real one of the same size, the sums over the zone give a mean frequency of 197 cm⁻¹, a zero-point energy of 36.7 meV per atom, and at 298 K an entropy of 34.1 and a heat capacity of 22.7 J/(K·mol of atoms). The lowest gap in the spectrum runs from 182 to 195 cm⁻¹."]}, "run_times": {"this_property": ["Our DFT code, r²SCAN single point, 90 runs: from 10 s (11 atoms, 288 k-points) to 2.2 min (22 atoms, 144 k-points) on 16 vCPUs, summing to 49 min.", "Our DFT code, r²SCAN DFPT permittivity and Born charges with their ground state (11 atoms, 108 k-points, further k-points of its own for the field's response): 54 s on 16 vCPUs (AMD EPYC).", "phonopy, phonon spectrum and thermal properties from given force constants (11 atoms): 4 s on 4 vCPUs (AMD EPYC).", "phonopy, phonon density of states from given force constants (11 atoms): 3 s on 4 vCPUs (AMD EPYC).", "phonopy, phonon dispersion from given force constants (11 atoms): 2 s on 4 vCPUs (AMD EPYC).", "Together these used 13 vCPU-hours."]}}